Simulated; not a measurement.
{"material": "amorphous SiO₂/largely crystalline HfO₂ with an oxide layer of Po, at 10.9×10¹⁴ cations/cm²", "family": "thinner and thicker dipole layers between amorphous silica and largely crystalline hafnia", "design": {"dopant": "Po", "codopant": null, "share": 50, "cations": 12}, "added_cations_1e14_per_cm2": {"Po": 10.88}, "method": "Learned potentials made this structure. NEP89 quenched the two films, and PET-MAD relaxed them, and then, with every mass set to 25 u, melted the middle of the stack at 5000 K, held it at 3200 K for 4.5 ps, cooled it to 1400 K in 9 ps and then to 100 K, and relaxed it. r²SCAN at 500 eV (PAW, Γ point, dipole correction) then relaxed it for up to 12 steps, towards 0.12 eV/Å. Atoms tagged 0 stayed where the potentials put them, and those tagged 2 moved as one body. The undoped stacks' and crystalline oxides' values were calculated beforehand in the DFT code, with the same PAW files. A threshold shift is the vacuum step of a blank, which is the same stack with a layer of HfO₂, less this stack's. The blank's layer has as many cations as this one. What HSE06 adds to the blank is taken from a blank with eight. No cell was tested for whether bonds still join the silica to the hafnia.", "check_against_measurements": "At this dose the method failed its check. With La, Al and Y, mean shifts from the blank were 0.37 V off, where predicting no shift gives 0.29, though the three came out in the measured order. From the stack with no layer, which wasn't the check's zero, they were 0.20 V off. The measured values were interpolated or scaled from other doses, and the other elements and quantities are unchecked at this one. No measured shift was compared for Po.", "limits": "There is no silicon channel, gate metal or fixed charge, and the layer was put at the interface by hand. The potentials have no explicit long-range electrostatics. PET-MAD's energies favour large dipoles more than r²SCAN's do, so it probably exaggerates differences between layers. The slab's free faces can set its gap. The melt's height is fixed by an assumed volume for each oxide, which the added thickness mostly repeats.", "note": "This is one small glass. Its step scatters from glass to glass by 0.6 to 1.2 V, depending on the layer, so only the mean of many is a prediction. A state's shares are as the DFT code divides it among the atoms, and another division would give other shares.", "zero_of_the_shifts": "The blank only adds HfO₂ to HfO₂, which should shift nothing, yet its vacuum step lies 0.41 ± 0.05 V from that of the stack with no layer, for an unknown cause. So the zero of these shifts is unsure by about that much, and those from the blank were mostly more negative than the measured ones.", "threshold_shift_of_all_cells_V": {"mean": -0.994, "standard_error": 0.062, "cells": 125, "mean_from_the_stack_with_no_layer": -0.578}, "r2SCAN": {"vacuum_step_hafnia_less_silica_eV": -0.392, "slab_gap_eV": 2.659, "highest_filled_state_shares": {"O": 0.93, "Si": 0.0, "Hf": 0.06, "Po": 0.01}, "lowest_empty_state_shares": {"O": 0.49, "Si": 0.02, "Hf": 0.01, "Po": 0.48}, "threshold_shift_V": -1.531, "largest_force_left_eV_per_angstrom": 0.146, "dopants": {"Po": {"effective_coordination_number": 3.94, "oxygen_bond_angstrom": 2.096, "share_of_its_oxygens_on_Si": 0.32, "share_of_its_oxygens_on_Hf": 0.45}}, "Si_O_Si_bridges": 41, "oxygens_on_one_Si": 14, "O_O_bonds": 0}, "structure_from_the_learned_potentials": {"cell_angstrom": [10.5, 10.5, 31.0], "elements": "O O O O O O Si O Si Si Si O O O O O Si Si Si O O O O O O Si Si Si O O O Si O O O O Si O O O O Si O O O O Si Si O O Si Si O O Si O O O O O Si Si Si Si O O O Si O O O Si O O Hf O O Hf Hf Hf O O O Hf O O O O Hf O O O Hf O O Hf O O O O Hf O Hf O O Hf O O O O O O Hf Hf Hf O Hf Hf O O O Hf Hf O Hf O O O Hf O Hf O O O O O O O O Hf Hf O O Hf O O O O Po Po O Po O O Po O O O O Po O O Po O O Po O Po O O Po O O O O O Po Po Po O", "tags": "010001100100101110101101100111011110100001101111011100001100000110101010222211121121122122122121222111221222211122111111122211121211212121222211111111111111111111111111111111111111", "positions_angstrom": [[2.609, 7.785, 8.153], [8.798, 9.412, 20.515], [5.663, 5.964, 8.37], [4.306, 8.141, 6.204], [8.296, 1.01, 6.041], [7.337, 2.908, 11.162], [8.658, 3.881, 11.395], [8.242, 5.737, 7.365], [5.286, 4.387, 8.303], [8.506, 4.205, 18.334], [10.488, 8.053, 6.318], [6.395, 3.799, 7.294], [2.447, 3.679, 12.122], [2.153, 3.563, 5.584], [5.333, 3.694, 9.747], [1.303, 9.869, 9.253], [2.262, 5.018, 11.243], [8.825, 5.439, 5.878], [1.25, 8.256, 8.963], [3.838, 4.085, 7.642], [6.889, 0.84, 14.926], [3.69, 5.712, 10.919], [0.274, 1.742, 5.874], [5.344, 1.113, 10.3], [9.583, 0.062, 10.626], [6.728, 1.001, 6.371], [0.624, 3.317, 6.119], [7.402, 10.018, 14.135], [7.939, 6.885, 9.51], [10.396, 7.903, 13.065], [6.477, 1.127, 7.999], [5.948, 0.127, 9.139], [1.479, 6.05, 12.214], [7.114, 9.838, 9.944], [3.166, 2.438, 14.256], [6.797, 8.0, 7.389], [0.463, 3.508, 9.294], [1.538, 8.068, 5.8], [9.853, 0.628, 8.069], [2.889, 5.972, 6.129], [6.051, 10.086, 5.947], [1.079, 7.606, 11.994], [0.811, 1.961, 9.712], [4.785, 4.361, 5.225], [8.75, 9.485, 14.885], [1.512, 4.582, 9.89], [3.36, 2.472, 12.653], [0.145, 0.502, 9.464], [9.567, 6.902, 5.58], [4.817, 1.818, 17.964], [8.238, 9.807, 11.156], [7.77, 6.906, 11.085], [9.976, 4.324, 5.549], [4.895, 9.647, 8.269], [7.15, 6.618, 8.182], [6.222, 2.207, 5.388], [4.046, 7.581, 12.986], [8.173, 5.445, 11.648], [7.487, 4.775, 5.115], [0.604, 3.731, 7.673], [3.409, 4.463, 6.107], [5.507, 8.925, 6.951], [6.265, 3.812, 5.674], [5.784, 2.608, 10.845], [0.854, 7.576, 10.369], [0.049, 7.833, 7.97], [9.516, 3.824, 9.998], [2.859, 7.511, 6.569], [3.577, 8.335, 18.164], [9.984, 9.557, 5.969], [9.434, 3.425, 12.72], [9.77, 0.587, 6.462], [8.819, 3.54, 23.871], [1.826, 8.791, 23.878], [7.07, 10.205, 24.356], [3.57, 1.145, 25.885], [0.047, 4.574, 22.28], [6.548, 5.532, 16.344], [1.949, 3.705, 21.675], [5.321, 2.292, 25.459], [1.336, 8.576, 19.841], [8.65, 1.424, 21.456], [3.575, 8.836, 25.836], [3.872, 0.915, 20.782], [7.05, 4.424, 22.124], [1.823, 6.069, 24.068], [7.072, 6.396, 25.88], [0.255, 7.361, 22.07], [7.071, 4.955, 24.354], [1.822, 3.541, 23.873], [7.543, 5.565, 18.202], [5.325, 3.538, 23.872], [3.571, 10.204, 24.359], [6.86, 9.893, 22.188], [8.821, 8.789, 23.874], [6.982, 5.776, 20.386], [0.073, 6.395, 25.882], [5.32, 0.818, 24.07], [7.072, 1.146, 25.88], [5.216, 9.844, 20.138], [8.886, 7.977, 21.878], [3.595, 4.779, 22.286], [8.821, 2.292, 25.456], [3.573, 3.587, 25.83], [1.768, 5.166, 20.237], [1.824, 7.54, 25.46], [1.822, 0.819, 24.07], [0.071, 1.147, 25.883], [3.574, 6.394, 25.881], [1.207, 9.378, 15.429], [1.966, 8.974, 12.177], [7.791, 5.058, 14.849], [0.072, 10.206, 24.358], [3.572, 4.955, 24.354], [7.182, 0.324, 20.374], [3.61, 7.43, 21.742], [5.06, 3.501, 21.751], [5.525, 8.696, 18.332], [5.889, 7.389, 19.796], [5.79, 1.791, 20.831], [1.22, 6.503, 17.279], [5.322, 7.541, 25.456], [1.822, 2.292, 25.458], [0.071, 8.837, 25.834], [5.321, 8.406, 21.721], [9.97, 9.367, 17.626], [2.448, 4.065, 17.687], [8.822, 0.816, 24.068], [1.909, 8.407, 21.818], [5.32, 8.789, 23.871], [4.177, 3.653, 18.487], [1.809, 6.92, 14.84], [5.322, 6.067, 24.066], [10.469, 4.738, 15.334], [7.069, 8.838, 25.83], [5.306, 6.162, 14.693], [7.072, 3.589, 25.832], [2.894, 1.073, 11.97], [0.069, 3.588, 25.829], [0.072, 4.956, 24.355], [8.822, 7.541, 25.459], [8.823, 6.068, 24.068], [0.387, 2.461, 21.107], [9.009, 3.413, 21.723], [7.092, 9.987, 18.384], [8.086, 3.354, 17.022], [8.545, 8.25, 11.485], [5.048, 9.893, 16.547], [1.932, 5.092, 15.951], [4.605, 8.172, 15.124], [4.922, 2.804, 12.217], [8.673, 0.276, 17.144], [8.148, 3.833, 19.891], [8.883, 6.408, 20.512], [10.346, 0.528, 20.466], [5.351, 4.559, 19.961], [3.512, 9.954, 22.167], [3.313, 2.928, 20.19], [2.439, 0.449, 19.445], [4.795, 1.309, 15.968], [3.831, 10.082, 14.044], [3.534, 2.136, 22.359], [0.392, 6.205, 19.261], [2.69, 0.844, 16.352], [10.435, 1.641, 15.792], [1.464, 0.835, 14.729], [10.086, 4.538, 18.326], [1.94, 9.501, 18.086], [6.957, 7.149, 22.035], [0.343, 10.043, 22.236], [5.068, 5.879, 12.534], [6.273, 8.812, 14.088], [6.209, 7.172, 11.464], [7.672, 10.43, 12.541], [6.021, 7.456, 16.778], [8.778, 1.227, 19.003], [8.995, 3.411, 14.886], [3.837, 9.687, 12.075], [10.454, 7.836, 15.121], [5.123, 4.374, 16.85]]}, "structure_after_r2SCAN": {"cell_angstrom": [10.5, 10.5, 31.0], "elements": "O O O O O O Si O Si Si Si O O O O O Si Si Si O O O O O O Si Si Si O O O Si O O O O Si O O O O Si O O O O Si Si O O Si Si O O Si O O O O O Si Si Si Si O O O Si O O O Si O O Hf O O Hf Hf Hf O O O Hf O O O O Hf O O O Hf O O Hf O O O O Hf O Hf O O Hf O O O O O O Hf Hf Hf O Hf Hf O O O Hf Hf O Hf O O O Hf O Hf O O O O O O O O Hf Hf O O Hf O O O O Po Po O Po O O Po O O O O Po O O Po O O Po O Po O O Po O O O O O Po Po Po O", "tags": "010001100100101110101101100111011110100001101111011100001100000110101010222211121121122122122121222111221222211122111111122211121211212121222211111111111111111111111111111111111111", "positions_angstrom": [[2.609, 7.785, 8.153], [9.011, 9.025, 20.459], [5.663, 5.964, 8.37], [4.306, 8.141, 6.204], [8.296, 1.01, 6.041], [7.405, 2.936, 11.131], [8.768, 3.845, 11.396], [8.242, 5.737, 7.365], [5.286, 4.387, 8.303], [8.755, 3.848, 18.281], [10.488, 8.053, 6.318], [6.395, 3.799, 7.294], [2.523, 3.539, 12.128], [2.153, 3.563, 5.584], [5.368, 3.661, 9.729], [1.308, 9.848, 9.252], [2.394, 4.89, 11.255], [8.825, 5.439, 5.878], [1.257, 8.242, 8.96], [3.838, 4.085, 7.642], [7.072, 0.715, 14.964], [3.839, 5.574, 11.002], [0.274, 1.742, 5.874], [5.429, 1.093, 10.314], [9.611, 0.093, 10.62], [6.728, 1.001, 6.371], [0.624, 3.317, 6.119], [7.593, 9.907, 14.157], [7.95, 6.829, 9.508], [10.503, 7.778, 13.026], [6.477, 1.127, 7.999], [5.983, 0.108, 9.135], [1.587, 5.948, 12.168], [7.153, 9.8, 9.929], [3.302, 2.312, 14.264], [6.797, 8.0, 7.389], [0.546, 3.483, 9.289], [1.538, 8.068, 5.8], [9.853, 0.628, 8.069], [2.889, 5.972, 6.129], [6.051, 10.086, 5.947], [1.192, 7.504, 11.968], [0.886, 1.931, 9.682], [4.785, 4.361, 5.225], [8.988, 9.421, 14.836], [1.656, 4.497, 9.879], [3.481, 2.359, 12.664], [0.17, 0.497, 9.448], [9.567, 6.902, 5.58], [4.918, 1.542, 18.044], [8.298, 9.774, 11.132], [7.891, 6.868, 11.09], [9.976, 4.324, 5.549], [4.895, 9.647, 8.269], [7.15, 6.618, 8.182], [6.222, 2.207, 5.388], [4.237, 7.494, 13.009], [8.347, 5.426, 11.665], [7.487, 4.775, 5.115], [0.604, 3.731, 7.673], [3.409, 4.463, 6.107], [5.507, 8.925, 6.951], [6.265, 3.812, 5.674], [5.86, 2.596, 10.831], [0.931, 7.52, 10.355], [0.049, 7.833, 7.97], [9.61, 3.808, 9.992], [2.859, 7.511, 6.569], [3.852, 7.952, 17.938], [9.984, 9.557, 5.969], [9.529, 3.298, 12.685], [9.77, 0.587, 6.462], [9.038, 3.09, 23.846], [2.045, 8.341, 23.853], [7.288, 9.755, 24.332], [3.788, 0.695, 25.86], [0.242, 4.166, 22.242], [6.601, 5.232, 16.29], [2.15, 3.285, 21.66], [5.54, 1.842, 25.434], [1.638, 8.083, 19.773], [8.843, 1.022, 21.485], [3.794, 8.386, 25.811], [4.07, 0.531, 20.71], [7.279, 4.021, 22.09], [2.041, 5.62, 24.044], [7.291, 5.946, 25.856], [0.46, 6.946, 21.915], [7.29, 4.505, 24.33], [2.041, 3.092, 23.849], [7.716, 5.145, 18.084], [5.543, 3.088, 23.847], [3.79, 9.754, 24.335], [7.1, 9.463, 22.155], [9.04, 8.339, 23.85], [7.195, 5.392, 20.342], [0.292, 5.946, 25.858], [5.539, 0.368, 24.046], [7.29, 0.696, 25.856], [5.432, 9.471, 20.097], [9.076, 7.618, 21.844], [3.813, 4.338, 22.261], [9.039, 1.843, 25.431], [3.792, 3.137, 25.805], [1.97, 4.755, 20.269], [2.042, 7.09, 25.436], [2.041, 0.369, 24.045], [0.29, 0.697, 25.858], [3.792, 5.944, 25.856], [1.343, 9.215, 15.391], [2.119, 8.844, 12.189], [7.759, 4.652, 14.811], [0.29, 9.756, 24.334], [3.791, 4.505, 24.33], [7.414, -0.032, 20.388], [3.838, 7.006, 21.697], [5.297, 3.092, 21.763], [5.763, 8.38, 18.317], [6.116, 7.023, 19.728], [5.997, 1.404, 20.805], [1.203, 6.416, 17.234], [5.541, 7.092, 25.432], [2.04, 1.842, 25.434], [0.29, 8.387, 25.809], [5.525, 8.009, 21.697], [10.276, 9.332, 17.722], [2.689, 4.099, 17.688], [9.04, 0.366, 24.043], [2.146, 7.989, 21.808], [5.539, 8.34, 23.847], [4.306, 3.428, 18.536], [1.924, 6.739, 14.772], [5.541, 5.617, 24.041], [10.467, 4.59, 15.291], [7.288, 8.388, 25.806], [5.279, 5.916, 14.743], [7.29, 3.139, 25.808], [3.066, 0.941, 11.987], [0.287, 3.138, 25.805], [0.29, 4.506, 24.331], [9.041, 7.092, 25.435], [9.041, 5.618, 24.044], [0.596, 2.027, 21.091], [9.216, 2.997, 21.717], [7.37, 9.647, 18.347], [8.437, 2.864, 17.026], [8.687, 8.228, 11.401], [5.299, 9.724, 16.581], [1.926, 4.974, 15.97], [4.854, 8.055, 15.169], [5.019, 2.777, 12.215], [8.866, 0.126, 17.204], [8.399, 3.521, 19.857], [9.079, 6.093, 20.401], [10.563, 0.116, 20.44], [5.544, 4.207, 19.971], [3.729, 9.536, 22.107], [3.456, 2.502, 20.112], [2.584, -0.012, 19.43], [4.96, 1.148, 16.061], [4.076, 9.952, 14.034], [3.756, 1.721, 22.294], [0.582, 5.856, 19.385], [2.895, 0.618, 16.345], [10.72, 1.558, 15.746], [1.687, 0.668, 14.732], [10.313, 4.259, 18.279], [2.134, 9.045, 18.041], [7.17, 6.743, 21.982], [0.557, 9.612, 22.187], [5.224, 5.796, 12.57], [6.532, 8.629, 14.152], [6.355, 7.121, 11.537], [7.737, 10.34, 12.541], [6.276, 7.216, 16.713], [8.966, 0.965, 19.057], [9.13, 3.139, 14.854], [3.975, 9.543, 12.108], [10.603, 7.688, 15.06], [5.349, 3.894, 16.82]]}, "run_times": ["melt and quench of 2 cells with the learned potential PET-MAD, 64 runs (180 atoms): 2,282 to 5,614 s each on 4 vCPUs (AMD EPYC, Intel Xeon).", "r²SCAN relaxation, 125 runs (180 atoms): 620 to 2,383 s each on 16 vCPUs (AMD EPYC, Intel Xeon).", "HSE06 single point, 4 runs (180 atoms): 995 to 1,113 s each on 16 vCPUs (AMD EPYC)."]}